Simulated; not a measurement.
{"guest": "Ni", "face": "CoAl(110)", "about": "Ni in place of Al, from the face inwards. That bears on whether it gathers at the face of a growing film of CoAl, or is buried in it. The face was cut from the crystal with a = 2.84 Å, with Al and Co outermost. It's the face that NiAl and RhAl have lowest in rev-vdW-DF2, and its surface energy is 5% above that of CoAl's own lowest, (210), at the middle of the film's range of chemical potentials. In r²SCAN+rVV10 a thinner clean slab has a lower magnetic state, which isn't used.", "method": "Plane-wave PAW DFT in VASP 6.6.1, with its usual datasets at 450 eV. rev-vdW-DF2 made the structures, from the proposals of the learned potential PET-MAD. RPBE, BEEF-vdW and r²SCAN+rVV10 are single points on those, with all lengths scaled to each one's own lattice. The face is an ideal one, in a small cell with no other defect, and energies are electronic unless they say otherwise. The slab is Al36Co36, 10.1 Å thick with its lowest 24 atoms held, in a cell of 0.68 nm² by 23.5 Å. Its k-mesh is 3×3 for structures and 4×4 shifted for energies, which are extrapolated from a Gaussian smearing of 0.2 eV, and have a dipole correction. The slab's runs have no spin, and each state was tested for a magnet from one start in rev-vdW-DF2. Against rev-vdW-DF2's, lengths are +1.3% in RPBE, +0.7% in BEEF-vdW, -0.7% in r²SCAN+rVV10. The guest is counted from ferromagnetic solid Ni, and the atom that it replaces from solid Al, which needn't be in equilibrium with this compound.", "search": "One Al atom was replaced in each of 3 of its planes. At each site, PET-MAD relaxed 32 starts up to 1.5 Å off the site, and DFT the lowest one or two that stayed within 2.4 Å of it and left the other atoms on theirs. Any structure in which whole planes of the film had slid was set aside, even if lower, since these values are for the unfaulted film. The guest may be lower between the atoms, on top of the face, or where a neighbour has filled the site, none of which is sought here, and nor is any barrier.", "known_errors": ["Our check against measurements, mostly quoted ones, had only lone atoms in pure metals, with no halogen and only two on a lattice site. It added the interstitials' zero-point energies. For the deepest H's energy against the enthalpy of solution in the bulk, in 14 cases (H), rev-vdW-DF2 was off by a mean 0.11 eV (24% of their mean size), and by 21% in the changes between them, which met our mark. The first figure is 42% in RPBE, 52% in BEEF-vdW and 23% in r²SCAN+rVV10. For the face's state against the deepest, beside the enthalpy of segregation, in 15 cases (C, S, Si and H), rev-vdW-DF2 was off by a mean 0.29 eV (23% of their mean size), and by 56% in the changes between them, which missed our mark. The first figure is 25% in RPBE, 25% in BEEF-vdW and 30% in r²SCAN+rVV10. Those on a lattice site were off by 0.70 eV (50%) and 0.75 eV (79%), against measurements that we had marked beforehand as weak.", "In random samples, the differences between a case's states and tops moved by a mean 0.01 eV (1% of their mean size) and at most 0.10 eV, in 174 cases, with two more k-points each way in rev-vdW-DF2. Lone atoms' formation energies then moved by a mean 0.01 eV (1% of their mean size) and at most 0.14 eV, in 171 cases. The Bader charges' grid wasn't tested.", "Our DFT code, a second code with its own datasets, differed on the energies between states and tops by a mean 0.02 eV (1% of their mean size) and at most 0.14 eV, in 122 cases, and in r²SCAN+rVV10 by a mean 0.02 eV (1% of their mean size) and at most 0.15 eV, in 122 cases. It didn't repeat the formation energies.", "On lattice sites, a larger slab moved those differences in rev-vdW-DF2 by a mean 0.11 eV (13% of their mean size) and at most 0.53 eV, in 18 cases, and the formation energies by a mean 0.09 eV (5% of their mean size) and at most 0.59 eV, in 20 cases.", "Between the atoms, a larger slab moved those differences in rev-vdW-DF2 by a mean 0.08 eV (4% of their mean size) and at most 0.37 eV, in 9 cases, and the formation energies by a mean 0.05 eV (4% of their mean size) and at most 0.20 eV, in 9 cases.", "With three times the starts, on the same potential, 1 of 119 states and 1 of 15 tops were new or over 0.05 eV lower."], "sites": [{"site_under_the_outermost_atoms_Å": 0.0, "the_guest_lies": "in the site", "formation_energy_eV": {"rev-vdW-DF2": 1.83, "RPBE": 1.66, "BEEF-vdW": 1.7, "r²SCAN+rVV10": 2.03, "range": "0.37 eV, 20% of their mean size", "signs": "agree"}, "energy_over_that_at_4.1_Å_eV": {"rev-vdW-DF2": 0.05, "RPBE": -0.05, "BEEF-vdW": -0.08, "r²SCAN+rVV10": -0.05, "range": "0.13 eV, of values near zero", "signs": "differ"}, "in_rev-vdW-DF2": {"move_off_the_site_Å": 0.16, "height_over_the_clean_face's_outermost_atoms_Å": -0.16, "nearest_neighbours_Å": {"Co": [2.43, 2.43, 2.43, 2.43, 2.45, 2.45], "Al": [2.75, 2.75, 2.82, 2.82]}, "bader_charge_e": -0.24, "largest_move_of_a_film_atom_Å": 0.09, "it_and_its_neighbours_Å": "Ni 0.00 0.00 -0.16; Co -0.47 1.33 -2.14; Co 0.47 -1.33 -2.14; Co -2.35 0.62 -0.22; Co 2.35 -0.62 -0.22; Co -1.45 -1.97 -0.22; Co 1.45 1.97 -0.22; Al -0.91 2.59 0.00; Al 0.91 -2.59 0.00; Al 1.89 0.67 -2.14; Al -1.89 -0.67 -2.14"}}, {"site_under_the_outermost_atoms_Å": 2.1, "the_guest_lies": "in the site", "formation_energy_eV": {"rev-vdW-DF2": 1.67, "RPBE": 1.63, "BEEF-vdW": 1.69, "r²SCAN+rVV10": 1.97, "range": "0.34 eV, 20% of their mean size", "signs": "agree"}, "energy_over_that_at_4.1_Å_eV": {"rev-vdW-DF2": -0.11, "RPBE": -0.09, "BEEF-vdW": -0.09, "r²SCAN+rVV10": -0.11, "range": "0.02 eV, of values near zero", "signs": "agree"}, "in_rev-vdW-DF2": {"move_off_the_site_Å": 0.02, "height_over_the_clean_face's_outermost_atoms_Å": -2.14, "nearest_neighbours_Å": {"Co": [2.36, 2.36, 2.44, 2.44, 2.45, 2.45, 2.46, 2.46], "Al": [2.78, 2.79, 2.83, 2.83, 2.88, 2.88]}, "bader_charge_e": -0.2, "largest_move_of_a_film_atom_Å": 0.05, "it_and_its_neighbours_Å": "Ni 0.00 0.00 -2.14; Co 0.47 -1.34 -0.25; Co -0.47 1.34 -0.25; Co 2.35 -0.67 -2.14; Co -2.35 0.67 -2.14; Co -1.41 -2.00 -2.14; Co 1.41 2.00 -2.14; Co -0.47 1.34 -4.15; Co 0.47 -1.34 -4.15; Al 1.86 0.66 -4.10; Al -1.87 -0.66 -4.10; Al -0.94 2.67 -2.15; Al 0.94 -2.67 -2.15; Al 1.88 0.66 -0.05; Al -1.88 -0.66 -0.05"}}, {"site_under_the_outermost_atoms_Å": 4.1, "the_guest_lies": "in the site", "formation_energy_eV": {"rev-vdW-DF2": 1.78, "RPBE": 1.71, "BEEF-vdW": 1.78, "r²SCAN+rVV10": 2.08, "range": "0.37 eV, 20% of their mean size", "signs": "agree"}, "in_rev-vdW-DF2": {"move_off_the_site_Å": 0.01, "height_over_the_clean_face's_outermost_atoms_Å": -4.13, "nearest_neighbours_Å": {"Co": [2.43, 2.43, 2.45, 2.45, 2.45, 2.45, 2.46, 2.46], "Al": [2.8, 2.8, 2.8, 2.8, 2.81, 2.81]}, "bader_charge_e": -0.22, "largest_move_of_a_film_atom_Å": 0.04, "it_and_its_neighbours_Å": "Ni 0.00 0.00 -4.13; Co -0.47 1.33 -2.16; Co 0.47 -1.33 -2.16; Co 2.36 -0.67 -4.14; Co -2.36 0.67 -4.14; Co 1.42 2.00 -4.14; Co -1.42 -2.00 -4.14; Co -0.47 1.33 -6.14; Co 0.47 -1.33 -6.14; Al -1.87 -0.66 -2.15; Al 1.87 0.66 -2.15; Al 0.93 -2.64 -4.13; Al -0.93 2.64 -4.13; Al 1.87 0.66 -6.12; Al -1.87 -0.66 -6.12"}}], "doubts": ["Some of these results are doubtful; see the notes after them."], "notes_on_the_results": {"doubts": ["The state at 2.1 Å is 0.03 eV lower with spin in rev-vdW-DF2, with a moment of 3.2 μB. Every method's energy includes that gain, and the structure wasn't relaxed with it."]}, "run_times": ["rev-vdW-DF2 single points on a crystal at several volumes in VASP, 3 runs (1 to 2 atoms): 338 to 364 s each on 16 vCPUs (AMD EPYC).", "RPBE single points on a crystal at several volumes in VASP, 3 runs (1 to 2 atoms): 19 to 41 s each on 16 vCPUs (AMD EPYC).", "BEEF-vdW single points on a crystal at several volumes in VASP, 3 runs (1 to 2 atoms): 347 to 388 s each on 16 vCPUs (AMD EPYC).", "r²SCAN+rVV10 single points on a crystal at several volumes in VASP, 3 runs (1 to 2 atoms): 83 to 106 s each on 16 vCPUs (AMD EPYC).", "a search with the learned potential PET-MAD, 4 runs (72 atoms): 44 to 66 s each on 16 vCPUs (AMD EPYC, Intel Xeon).", "rev-vdW-DF2 relaxation of a slab in VASP, with the learned potential PET-MAD choosing the steps, 5 runs (72 atoms): 583 to 1,046 s each on 16 vCPUs (AMD EPYC).", "rev-vdW-DF2 single point on a slab in VASP, with Bader's charges by critic2, 4 runs (72 atoms): 645 to 984 s each on 16 vCPUs (AMD EPYC, Intel Xeon).", "RPBE, BEEF-vdW and r²SCAN+rVV10 single points on a slab in VASP, 4 runs (72 atoms): 3,101 to 3,689 s each on 16 vCPUs (AMD EPYC, Intel Xeon).", "rev-vdW-DF2 test for spin in VASP, 4 runs (72 atoms): 4,205 to 12,056 s each on 16 vCPUs (AMD EPYC, Intel Xeon)."]}